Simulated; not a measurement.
{"formula": "UCuAsN", "space_group": "P4/nmm", "property": "relaxed structure and formation energy", "method": {"name": "r²SCAN", "program": "dft", "known_error": "On compounds of Pa to Cm in our tests, with or without rVV10, it missed over 50 measured formation enthalpies by 0.07 to 0.08 eV per atom and 147 volumes by 2.2% on average. Its competing phases and elements may have used any of our builds. Put on one zero, their energies agreed within 0.13 meV per atom in nine of ten, but about one magnetic run in fifty ended in another state."}, "notes": ["A learned potential took the relaxation's first steps, and DFT finished it. No distortion of lower symmetry was looked for, except any that an order of spins or orbitals brings, so the crystal may be unstable against one.", "The values with spin–orbit coupling rest on a further run, with no atom moved and the spins started along c. All the others leave it out. With Pa to Cm we haven't tested the coupling's effect on the formation energy against measurement, and it can differ much between functionals and between programs.", "The hull is built from a list of measured and predicted phases of these elements, in the same method. Most of those were relaxed by a learned potential and then loosely by DFT, which in a few left the potential's cell as it was.", "In our tests the cohesive energies of 22 transition metals missed by 0.4 eV per atom on average, and a compound carries its elements' errors in proportion.", "In our tests the cohesive energies of Th to Cm missed by up to 1 eV per atom.", "The states at the Fermi level are averaged over about 0.1 eV.", "Our list of phases has no other structure of this formula, so none was compared.", "A partly filled 5f shell has several states in r²SCAN, and a calculation can end in one that is up to 0.1 eV per atom above the lowest, with another gap and another ranking of the magnetic orders. In our tests, r²SCAN's volumes for metals with moments on uranium ran from 4% too small to 7% too large. In our tests against measurement, r²SCAN bound U₂N₃ too strongly, by 0.12 to 0.15 eV per atom, though it had UN's formation energy right.", "The moments on uranium are the spins alone, without the orbital moment, which opposes the spin and is usually as large or larger. The real moments on uranium, and their order, may be quite different, and in many such metals they vanish.", "Uranium has no stable isotope, so this crystal is radioactive.", "DFT can miss strong correlation in the 5f bands of uranium, so the real states at the Fermi level may be quite different.", "r²SCAN can give a metal moments that are too large, or that the real one lacks, and can choose the wrong order."], "values": {"formation_energy_eV_per_atom": -1.073, "energy_above_hull_meV_per_atom": 0, "cohesive_energy_eV_per_atom": 5.33, "band_gap_eV": 0.0, "states_at_fermi_level_per_eV_per_atom": 0.39, "unenhanced_sommerfeld_coefficient_mJ_per_K2_per_mol_of_atoms": 0.93, "density_g_per_cm3": 10.55, "volume_Å3_per_atom": 15.37, "magnetic_order": "ferromagnetic", "kind_of_order_is_decided_in_this_method": true, "net_moment_μB_per_formula_unit": 1.09, "formation_energy_with_spin_orbit_eV_per_atom": -1.108, "band_gap_with_spin_orbit_eV": 0.0, "states_at_fermi_level_with_spin_orbit_per_eV_per_atom": 0.42, "dimensions_of_bonding": 3, "is_polar": false, "nearest_neighbours_Å": {"U–N": 2.26, "Cu–As": 2.45}, "neighbours": {"U": "4 N at 2.26 Å, 4 As at 3.08 Å, 4 Cu at 3.56 Å and 4 U at 3.61 Å [1 more As at 3.86 Å]", "Cu": "4 As at 2.45 Å and 4 Cu at 2.71 Å [CuAs₄ tetrahedron, angles 103 to 113°]", "As": "4 Cu at 2.45 Å and 4 U at 3.08 Å", "N": "4 U at 2.26 Å"}, "lowest_mixture_of_other_formulas": [{"formula": "U4As3N4", "space_group": "C2/m", "share_of_atoms": 0.688, "formation_energy_eV_per_atom": -1.454, "structure_is_from": "our own calculations"}, {"formula": "Cu", "share_of_atoms": 0.244}, {"formula": "CuAs10", "space_group": "P-1", "share_of_atoms": 0.069, "formation_energy_eV_per_atom": -0.011, "structure_is_by_analogy": true}], "energy_above_that_mixture_meV_per_atom": -73}, "structure": {"origin_choice": 2, "cell": {"a": 3.83, "c": 8.381}, "sites": [["U", "2c", 0.25, 0.25, 0.3576], ["Cu", "2a", 0.75, 0.25, 0], ["As", "2c", 0.25, 0.25, 0.8184], ["N", "2b", 0.75, 0.25, 0.5]], "relaxed_in": "r²SCAN", "before_relaxation": {"source": "a calculated one from the Alexandria database", "space_group": "P4/nmm", "origin_choice": 2, "cell": {"a": 3.828, "c": 8.367}, "sites": [["U", "2c", 0.25, 0.25, 0.3577], ["Cu", "2a", 0.75, 0.25, 0], ["As", "2c", 0.25, 0.25, 0.8132], ["N", "2b", 0.75, 0.25, 0.5]]}}, "notes_on_the_results": {"notes": ["Through its 4 As and 4 N, U shares faces with 4 U, edges with 4 U and 4 Cu, and corners with 4 U and 8 Cu. Through its 4 As, Cu shares edges with 4 U and 4 Cu, and corners with 8 U and 4 Cu (Cu–As–Cu 103°).", "The formation energy is relative to α-U, fcc Cu, black As (not its usual form) and N₂ molecules.", "The relaxed crystal is itself among the listed phases, one from Alexandria."]}, "run_times": {"relaxation_and_ground_state": ["The learned potential PET-OMat, first guess at the structure, which DFT may not use (8 atoms): 9 s on 4 vCPUs (AMD EPYC).", "r²SCAN single point, 10 runs: from 8 s (8 atoms, 294 k-points, light settings) to 45 s (16 atoms, 196 k-points, spin-polarised, light settings) on 4 vCPUs (Intel Xeon), summing to 3.2 min.", "r²SCAN single point, 3 runs (spin-polarised, light settings): from 14 s (16 atoms, 150 k-points) to 61 s (32 atoms, 96 k-points) on 16 vCPUs (Intel Xeon), summing to 1.7 min.", "r²SCAN relaxation, 3 runs (spin-polarised): from 54 s (8 atoms, 294 k-points, 7 steps) to 2.1 min (16 atoms, 150 k-points, 5 steps) on 16 vCPUs, summing to 4.6 min.", "r²SCAN single point (16 atoms, 196 k-points, spin-polarised, light settings): 1.7 min on 4 vCPUs (Intel Xeon).", "r²SCAN single point, 2 runs (spin-polarised): 88 s (16 atoms, 324 k-points) and 2.3 min (32 atoms, 108 k-points, light settings) on 16 vCPUs (Intel Xeon).", "r²SCAN single point with band energies (8 atoms, 648 k-points, bands at 178 k-points, spin-polarised): 9 s on 16 vCPUs (AMD EPYC).", "r²SCAN single point with density of states (8 atoms, 144 k-points, 1,152-point k-mesh for the density of states, spin-polarised): 32 s on 16 vCPUs (Intel Xeon).", "r²SCAN+SOC single point with density of states (8 atoms, 144 k-points, 1,152-point k-mesh for the density of states): 44 s on 16 vCPUs (Intel Xeon).", "Together these used 3.4 vCPU-hours."]}}